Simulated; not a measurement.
{"formula": "CdZnSe2", "space_group": "Pnma", "property": "relaxed structure and formation energy", "method": {"name": "r²SCAN+rVV10", "program": "dft", "known_error": "On compounds with a large volume per atom in our tests, it missed measured formation enthalpies by 0.06 eV per atom and volumes by 1.7% on average. Its competing phases and elements may have used one too. Put on one zero, their energies agreed within 0.13 meV per atom in nine of ten, but about one magnetic run in fifty ended in another state."}, "notes": ["A learned potential took the relaxation's first steps, and DFT finished it. No distortion of lower symmetry was looked for, except any that an order of spins or orbitals brings, so the crystal may be unstable against one.", "The hull is built from a list of measured and predicted phases of these elements, in the same method. Most of those were relaxed by a learned potential and then loosely by DFT, which in a few left the potential's cell as it was.", "A label such as Se1 counts that element's sites, in the structure's order.", "The formation energy is relative to hcp Cd, hcp Zn and trigonal Se.", "The gap in r²SCAN+rVV10 is typically 20 to 30% too narrow, by our tests."], "structure": {"cell": {"a": 6.739, "b": 3.949, "c": 14.593}, "sites": [["Cd", "4c", 0.1737, 0.25, 0.0909], ["Zn", "4c", 0.3036, 0.25, 0.8374], ["Se", "4c", 0.163, 0.25, 0.6846], ["Se", "4c", 0.2877, 0.25, 0.4305]], "relaxed_in": "r²SCAN+rVV10", "before_relaxation": {"source": "a calculated one from the Alexandria database", "space_group": "Pnma", "cell": {"a": 6.901, "b": 4.033, "c": 14.825}, "sites": [["Cd", "4c", 0.1711, 0.25, 0.097], ["Zn", "4c", 0.2963, 0.25, 0.837], ["Se", "4c", 0.1568, 0.25, 0.6831], ["Se", "4c", 0.2943, 0.25, 0.4281]]}}, "values": {"formation_energy_eV_per_atom": -0.693, "energy_above_hull_meV_per_atom": 85, "cohesive_energy_eV_per_atom": 2.8, "band_gap_eV": 1.11, "gap_is_direct": true, "least_direct_gap_eV": 1.11, "density_g_per_cm3": 5.74, "volume_Å3_per_atom": 24.27, "magnetic_order": "none", "dimensions_of_bonding": 3, "is_polar": false, "nearest_neighbours_Å": {"Zn–Se": 2.42, "Cd–Se": 2.62}, "neighbours": {"Cd": "5 Se (1 at 2.62, 2 at 2.64 and 2 at 3.07 Å) [CdSe₅ square pyramid]", "Zn": "4 Se (1 at 2.42, 1 at 2.44 and 2 at 2.47 Å) [ZnSe₄ tetrahedron, angles 105 to 114°]", "Se1": "2 Zn at 2.42 and 2.44 Å and 2 Cd at 2.64 Å", "Se2": "2 Zn at 2.47 Å and 3 Cd (1 at 2.62 and 2 at 3.07 Å)"}, "shortest_distances_of_other_pairs_Å": {"Cd–Zn": 3.8, "Cd–Cd": 3.95, "Zn–Zn": 3.95}, "lowest_mixture_of_other_formulas": [{"formula": "CdSe", "space_group": "P6_3mc", "share_of_atoms": 0.5, "formation_energy_eV_per_atom": -0.726, "structure_is_from": "the Materials Project"}, {"formula": "ZnSe", "space_group": "F-43m", "share_of_atoms": 0.5, "formation_energy_eV_per_atom": -0.828, "structure_is_from": "the Materials Project"}], "energy_above_that_mixture_meV_per_atom": 85}, "measured": ["Measured on ZnCdSe2 (alloy, F-43m): band gap 2.1 eV (experimental value quoted from Adachi's 2009 compilation)."], "notes_on_the_results": {"notes": ["Through its 5 Se, Cd shares edges with 4 Cd and 1 Zn, and corners with 8 Zn. Through its 4 Se, Zn shares an edge with 1 Cd, and corners with 8 Cd and 4 Zn (Zn–Se–Zn 106 to 121°).", "The strongest bonds, judged by their lengths, form a three-dimensional network, which would be layers without the Cd–Se bonds of 3.07 Å or more.", "Another structure of this formula, one built by analogy in space group I-42d, lies 81 meV per atom below the crystal. That structure has a formation energy of −0.773 eV per atom and 25.2 Å³ per atom, and is listed with 8 atoms in its primitive cell. On its own mesh of k-points, that structure's gap is 1.4 eV in r²SCAN+rVV10.", "No moments survive from a start with parallel spins.", "The band gap is direct, at Γ."]}, "run_times": {"relaxation_and_ground_state": ["The learned potential PET-MAD, first guess at the structure, which DFT may not use (16 atoms): 11 s on 4 vCPUs (AMD EPYC).", "r²SCAN+rVV10 single point (16 atoms, 24 k-points, spin-polarised): 34 s on 4 vCPUs (AMD EPYC).", "r²SCAN+rVV10 single point (16 atoms, 112 k-points): 12 s on 16 vCPUs (AMD EPYC).", "r²SCAN+rVV10 relaxation (16 atoms, 24 k-points, 6 steps): 17 s on 16 vCPUs (AMD EPYC).", "r²SCAN+rVV10 single point with band energies (16 atoms, 24 k-points, bands at 57 k-points): 16 s on 16 vCPUs (AMD EPYC).", "r²SCAN+rVV10 single point with band energies (16 atoms, 24 k-points, bands at 4 k-points): 16 s on 4 vCPUs (AMD EPYC).", "Together these used 16 vCPU-minutes."]}}